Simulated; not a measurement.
{"formula": "Na2PdS2", "space_group": "Cmc2_1", "property": "Bader charges", "method": {"name": "r²SCAN, with Bader's analysis of the density", "program": "our DFT code", "known_error": "In our tests on over 100 crystals, our DFT code's and VASP's mean charges of an element differed by 0.01 e in the median, and by about 0.3 e at most, in perchlorates, where our DFT code's match a calculation with all the electrons."}, "notes": ["A Bader charge is not an oxidation state: in a salt it's usually smaller, and in an alloy it also counts how the atoms share the space.", "Our own script averages the atoms' charges, and gives any maximum of the density on a bond between two like atoms of a non-metal or metalloid to those atoms.", "The remaining notes are on the crystal's structure and ground state.", "The gap in r²SCAN is typically 20 to 30% too narrow, by our tests."], "values": {"mean_charges_e": {"Na": 0.86, "Pd": 0.18, "S": -0.95}, "mean_basin_volumes_Å3": {"Na": 9.5, "Pd": 21.5, "S": 29.6}}, "structure": {"cell": {"a": 3.552, "b": 10.323, "c": 10.87}, "sites": [["Na", "4a", 0, 0.068, 0], ["Na", "4a", 0, 0.3268, 0.2103], ["Pd", "4a", 0, 0.366, 0.8742], ["S", "4a", 0, 0.046, 0.2574], ["S", "4a", 0, 0.2202, 0.4932]], "relaxed_in": "r²SCAN", "starting_structure": "a calculated one from the Materials Project"}, "ground_state": {"method": "r²SCAN", "program": "our DFT code", "energy_above_hull_meV_per_atom": 0, "magnetic_order": "none"}, "notes_on_the_results": {"notes": ["The remaining notes are on the crystal's structure and ground state.", "An estimate puts this formula's other structure higher. It rests on a stored DFT result in our DFT code's r²SCAN+rVV10, shifted by a fit to the scale of our DFT code's r²SCAN. Only the shift depends on a structure that a learned potential relaxed."]}, "run_times": {"this_property": ["Our DFT code, r²SCAN single point with Bader charges (10 atoms, 192 k-points): 14 s on 4 vCPUs (AMD EPYC)."]}}